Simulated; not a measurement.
{"formula": "CsRbEu2Sb2", "space_group": "P4mm", "property": "electric field gradients and quadrupole couplings", "method": {"name": "r²SCAN+rVV10", "program": "dft", "known_error": "In our tests on 74 crystals, none a known magnet or with a U, 83 quadrupole couplings lay typically 10% from the measured ones, but small ones can be far off, and in four salts with nearly degenerate d orbitals Fe's Mössbauer splittings were mostly 1.6 to 3 times too large."}, "notes": ["The gradients are for atoms at rest. Vzz is the tensor's principal value of largest size. A coupling is the size of eQVzz/h, for the isotope's tabulated quadrupole moment Q (Stone, IAEA, INDC(NDS)-0833, 2021). A site's number counts its element's sites in the structure's order.", "Spin–orbit coupling is left out, which can move the gradients at and beside Eu and Sb. In our tests it moved some heavy elements' by next to nothing, and Bi's in Bi₂Se₃ by over half.", "We haven't compared a gradient at Eu with measurement, so the known error doesn't cover it.", "The gradients are those of the magnetic state, whose order, uneven filling of the orbitals or slight distortion can give a site a gradient or an asymmetry that the structure's symmetry forbids. Where it makes a site's atoms differ, the largest is given. An NQR line leaves out the hyperfine field of that order, which would split it.", "The remaining notes are on the crystal's structure and ground state.", "r²SCAN can make the volume of a compound of divalent Eu 5% too small.", "r²SCAN puts europium's filled 4f states too high, so the real gap may be much wider than r²SCAN's.", "With spin–orbit coupling a gap in r²SCAN+rVV10 is usually too narrow, so it needn't be nearer the real one than the gap without.", "r²SCAN+rVV10 can choose the wrong magnetic order, or give one to a crystal that really has none."], "caution": "The crystal's structure or ground state is in some doubt; see the notes after the results.", "structure": {"cell": {"a": 5.513, "c": 8.698}, "sites": [["Cs", "1a", 0, 0, 0], ["Rb", "1b", 0.5, 0.5, 0.2641], ["Eu", "2c", 0.5, 0, 0.6326], ["Sb", "1a", 0, 0, 0.434], ["Sb", "1b", 0.5, 0.5, 0.833]], "relaxed_in": "r²SCAN+rVV10", "starting_structure": "a calculated one from the Open Quantum Materials Database"}, "values": {"sites": {"Cs": {"Vzz_1e21_V_per_m2": 0.74, "asymmetry": 0.0, "isotope": "133Cs", "quadrupole_coupling_size_MHz": 0.061, "highest_NQR_line_MHz": 0.013}, "Rb": {"Vzz_1e21_V_per_m2": -0.59, "asymmetry": 0.0, "isotope": "87Rb", "quadrupole_coupling_size_MHz": 1.9, "highest_NQR_line_MHz": 0.948}, "Eu": {"Vzz_1e21_V_per_m2": 5.58, "asymmetry": 0.07, "isotope": "151Eu", "quadrupole_coupling_size_MHz": 122, "highest_NQR_line_MHz": 36.5}, "Sb1": {"Vzz_1e21_V_per_m2": 3.97, "asymmetry": 0.0, "Vzz_axis": "along c", "isotope": "121Sb", "quadrupole_coupling_size_MHz": 52.2, "highest_NQR_line_MHz": 15.6}, "Sb2": {"Vzz_1e21_V_per_m2": 6.05, "asymmetry": 0.0, "Vzz_axis": "along c", "isotope": "121Sb", "quadrupole_coupling_size_MHz": 79.4, "highest_NQR_line_MHz": 23.8}}}, "ground_state": {"method": "r²SCAN+rVV10", "program": "dft", "energy_above_hull_meV_per_atom": 19, "magnetic_order": "ferromagnetic", "kind_of_order_is_decided_in_this_method": false}, "notes_on_the_results": {"notes": ["By Löwdin's projections, Sb1's p orbital along the axis of Vzz holds 1.32 electrons, and the two across it 1.40 each on average; Sb2's p orbital along the axis of Vzz holds 1.35 electrons, and the two across it 1.36 each on average. These counts move charge from anions to cations, so they compare only between sites with like neighbours, and to about 0.03 electron. In our tests an imbalance of under 0.2 electron followed the gradient poorly.", "The remaining notes are on the crystal's structure and ground state.", "The magnetic order is undecided, since the lowest states are too close to rank with confidence.", "The gap depends on the order: in r²SCAN+rVV10 and on the same k-points, another state, with opposed spins and no net moment, has a gap that is 0.09 eV wider."]}, "run_times": {"this_property": ["r²SCAN+rVV10 single point with electric field gradients (6 atoms, 200 k-points, spin-polarised): 2.0 min on 4 vCPUs (Intel Xeon).", "r²SCAN+rVV10 single point (6 atoms, 200 k-points, spin-polarised): 2.8 min on 4 vCPUs (Intel Xeon).", "Together these used 19 vCPU-minutes."]}}